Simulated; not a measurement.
{"formula": "Rb2TlFeF6", "space_group": "P2_1/c", "property": "effective masses", "method": {"name": "r²SCAN+U without spin–orbit coupling or phonons, as the bare bands' conductivity masses, averaged over each edge's carriers at 300 K", "program": "The DFT code and BoltzTraP2 26.3.1"}, "notes": ["A carrier's mass is the harmonic mean over directions.", "The distance to the next band is the least at one k-point, among the states within 0.1 eV of the edge.", "Spin–orbit coupling on its heavy atoms can change the masses markedly.", "The moments are held in their order, which a real crystal may have lost at 300 K. Another order, even of nearly the same energy, can halve or double a heavy mass.", "Values are capped at 50 mₑ. A heavier mass is only rough, and the interpolation's noise can make it far too light.", "These masses can depend strongly on the U, and with the same U two codes differed by a quarter in one of our tests. Real carriers in such a crystal may hop as small polarons, which are left out.", "The remaining notes are on the crystal's structure and ground state.", "In our tests on five chlorides and bromides, the gap in r²SCAN with a U was up to 1.5 eV too narrow. We have tested no fluoride, whose gap may be several eV too narrow.", "r²SCAN+U can choose the wrong magnetic order, or give one to a crystal that really has none."], "caution": "Some of these results are doubtful; see the notes after them.", "structure": {"cell": {"a": 6.354, "b": 6.454, "c": 10.985, "beta": 124.83}, "sites": [["Rb", "4e", 0.2594, 0.0367, 0.7507], ["Tl", "2a", 0, 0, 0], ["Fe", "2d", 0.5, 0, 0.5], ["F", "4e", 0.218, 0.0274, 0.2918], ["F", "4e", 0.2885, 0.6745, 0.0344], ["F", "4e", 0.3771, 0.2451, 0.5458]], "relaxed_in": "r²SCAN+U (U = 2.5 eV on Fe)", "starting_structure": "a calculated one from the Alexandria database"}, "values": {"electron_mass_mₑ": "over 50", "electron_masses_by_direction_mₑ": {"along b": "over 50", "along c": "over 50", "normal to the bc plane": "over 50"}, "electron_density_of_states_mass_mₑ": 42, "effective_density_of_conduction_states_at_300_K_per_cm3": 6.9e+21, "distance_to_the_next_conduction_band_of_its_spin_eV": 0.0, "hole_mass_mₑ": 1.5, "hole_masses_by_direction_mₑ": {"along b": 1.4, "at 2° from c": 1.4, "at 2° from the normal to the bc plane": 1.7}, "hole_density_of_states_mass_mₑ": 2.8, "effective_density_of_valence_states_at_300_K_per_cm3": 1.2e+20, "distance_to_the_next_valence_band_of_its_spin_eV": 0.0}, "ground_state": {"method": "r²SCAN+U", "program": "dft", "energy_above_hull_meV_per_atom": 13, "magnetic_order": "antiferromagnetic"}, "notes_on_the_results": {"notes": ["Electrons: 260 mₑ along b, 390 along c and 8100 normal to the bc plane, with a harmonic mean of 460. Their density-of-states mass, with all bands and valleys, is 42.1 mₑ. Two bands of one spin meet at the edge, to within 5 meV.", "Two bands of one spin meet at the valence top, to within 5 meV.", "The magnetic cell is twice as large as the crystal's primitive cell. That folds the bands, so the next band can be the same one, brought from another wavevector.", "A check of the slopes at some points suggests that the interpolation makes the electrons about 11% too heavy."], "on_the_method": {"known_error": "We have no test on magnets or on bands as narrow as its electrons', whose masses depend strongly on the functional and the U, and whose real carriers often hop as small polarons."}}, "run_times": {"this_property": ["r²SCAN+U single point with band energies, 7 runs (40 atoms, 48 k-points, spin-polarised): from 74 s (bands at 28 k-points) to 5.3 min (bands at 263 k-points) on 16 vCPUs (Intel Xeon), summing to 26 min.", "BoltzTraP2, band interpolation and Boltzmann transport (40 atoms, 20 bands, 453 irreducible k-points): 4 s on 4 vCPUs (AMD EPYC).", "Together these used 6.9 vCPU-hours."]}}